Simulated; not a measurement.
{"formula": "AgCuHgSiS4", "space_group": "I-4", "property": "band gap under pressure", "method": {"name": "r²SCAN, from cells of slightly less and more volume with the shape and atoms relaxed, at 0 K", "program": "dft", "known_error": "In our tests of r²SCAN on nine mostly stiff crystals without moments, the gap's dE/d ln V was on average 1.0 eV from the measured one and its dE/dP 7 meV per GPa, though a soft crystal's error per GPa can be many times that."}, "notes": ["The slopes leave out spin–orbit coupling, which can change them.", "The remaining notes are on the crystal's structure and ground state.", "r²SCAN puts Cu's and Ag's filled d levels too high, so such a compound's gap is typically 0.6 to 1.1 eV too narrow, and can close."], "structure": {"cell": {"a": 5.574, "c": 10.658}, "sites": [["Ag", "2a", 0, 0, 0], ["Cu", "2b", 0, 0, 0.5], ["Hg", "2c", 0, 0.5, 0.25], ["Si", "2d", 0, 0.5, 0.75], ["S", "8g", 0.1969, 0.2662, 0.6278]], "relaxed_in": "r²SCAN", "starting_structure": "a calculated one from the Open Quantum Materials Database"}, "values": {"gap_slope_with_pressure_meV_per_GPa": 41.5, "gap_slope_with_log_volume_eV": -2.97, "least_direct_gap_slope_with_log_volume_eV": -2.97, "hydrostatic_bulk_modulus_GPa": 71.7}, "ground_state": {"method": "r²SCAN", "program": "dft", "energy_above_hull_meV_per_atom": 7, "band_gap_eV": 0.62, "band_gap_with_spin_orbit_eV": 0.59, "magnetic_order": "none"}, "notes_on_the_results": {"notes": ["With 2% less and more volume (steps of 0.02 in ln V), and the shape and atoms relaxed, the pressure changes by +1.50 and −1.36 GPa, which is a bulk modulus of 71.7 GPa. Each 1% of volume changes a by 0.28% and c by 0.43%.", "The r²SCAN gap changes by +60 meV when squeezed and by −59 meV when stretched, so dE/d ln V is −2.97 eV and dE/dP is 41.5 meV per GPa.", "The gap stays direct, so the least direct gap has nearly the same slope."]}, "run_times": {"this_property": ["r²SCAN relaxation in a fixed cell, 7 runs (8 atoms, 245 k-points): from 8 s (1 step) to 24 s (3 steps) on 16 vCPUs, summing to 90 s.", "r²SCAN single point with band energies, 3 runs (8 atoms, 128 k-points): from 7 s (bands at 24 k-points) to 10 s (bands at 44 k-points) on 4 vCPUs (AMD EPYC), summing to 26 s.", "Together these used 26 vCPU-minutes."]}}